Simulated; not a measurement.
{"formula": "TiC", "space_group": "Fm-3m", "property": "optical response and colour of a metal", "method": {"name": "r²SCAN", "program": "dft", "known_error": "In our tests on 21 metals, its reflectance near 633 nm missed the measured one by 4 percentage points in the median, but by 19 to 28 in copper, TiN and AuAl₂, and in an earlier test by 38 in VN."}, "notes": ["The spectrum is that of independent particles, without local fields or spin–orbit coupling. The free electrons' damping isn't calculated, but taken as 0.1 eV. The transitions between bands are smeared by 0.1 eV, and their lifetimes, which would smooth peaks and dips, are left out.", "A reflectance is a flat surface's at normal incidence, and the colour is that of its mirror reflection in daylight. They and ε are means over polarisations. The film is free-standing and has that mean ε, and the sunlight is AM1.5G. The sphere is far smaller than the wavelength, and a value for a range is a mean over photon energy. The dip is the lowest clear local minimum from 390 to 750 nm, and its place is only rough.", "The lowest plasmon is taken as the first energy at which ε₁ rises through zero with an ε₂ under 2, or under 5 if that zero is sharp. The strongest peak of energy loss can lie far higher. Over 8 eV ε₁ often grazes zero, so the plasmon can be many eV wide, and another zero could have counted. Its energy hasn't been tested against measurement."], "values": {"unscreened_plasma_energy_of_free_electrons_eV": 3.82, "lowest_plasmon_eV": 11.97, "interband_onset_eV": null, "reflectance_percent": {"450 nm": 46, "550 nm": 46, "633 nm": 48, "650 nm": 48}, "permittivity_at_633_nm": {"ε1": 6.2, "ε2": 18}, "dip_in_reflectance": {"wavelength_nm": 480, "reflectance_percent": 45}, "interband_ε2": {"0.5 eV": 31, "0.75 eV": 32, "1 eV": 26, "1.25 eV": 21, "1.5 eV": 19, "2 eV": 17, "3 eV": 18, "5 eV": 11}, "colour_CIELAB": {"L*": 74, "a*": 2, "b*": -1, "C*": 2}, "sunlight_absorbed_by_an_opaque_piece_percent": 49, "daylight_through_a_10_nm_film_percent": 26, "absorption_of_a_small_sphere_in_water_um2_per_um3": {"400 to 700 nm": 12, "700 to 1350 nm": 5.7}, "mean_interband_ε2_from_800_to_2500_nm": 26}, "structure": {"cell": {"a": 4.328}, "sites": [["Ti", "4a", 0, 0, 0], ["C", "4b", 0.5, 0.5, 0.5]], "relaxed_in": "r²SCAN", "starting_structure": "a measured one from the Crystallography Open Database"}, "ground_state": {"method": "r²SCAN", "program": "dft", "energy_above_hull_meV_per_atom": 0, "magnetic_order": "none"}, "notes_on_the_results": {"notes": ["The mean ε₁ first rises through zero at 0.77 eV, but with an ε₂ of 35 that is too damped to count as a plasmon. The lowest zero that is sharp, or has little loss, is the plasmon at 11.97 eV.", "Up to 8 eV, the mean ε₂ of the transitions between bands has local peaks of 32 at 0.7 eV and 12 at 7.2 eV. It is already over 1 at 0.3 eV, the lowest energy that is looked at, so no onset is given. A clear window, in which it stays under 1 just above the plasmon, is looked for only where the plasmon lies under 5 eV.", "The absorption of a small sphere of it in water has no strong, clear peak between 0.5 and 5 eV, but rises to 40 μm² per μm³ by 5 eV. The sphere's plasmon needs ε₁ near −3.5 and a small ε₂."]}, "run_times": {"this_property": ["r²SCAN single point with independent-particle optics (2 atoms, 14×14×14 k-mesh, 13 empty bands): 13 s on 4 vCPUs (AMD EPYC)."]}}